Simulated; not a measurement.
{"formula": "Hf3TiO8", "space_group": "P-1", "property": "point defect", "of": {"defect": "Ti vacancy"}, "method": {"name": "HSE06 supercell at one k-point, with the atoms relaxed from where r²SCAN left them after a search in PBEsol, and corrected for its size, with r²SCAN's changes of energy in a larger supercell of 192 atoms", "program": "VASP 6.6.1, with our DFT code for the band gap and the permittivities, and pydefect 0.10.1 for the correction", "known_error": "This sort of defect wasn't checked systematically, but donors' levels deeper than 0.1 eV were 0.3 eV from measured ones on average, and anion vacancies' 0.5 eV; it binds localised holes less deeply than our study in r²SCAN, by up to 2 eV in the widest gaps; those tests had no larger supercell and no relaxation in the hybrid."}, "notes": ["Charges from +2 to −4 were calculated, in a supercell of 96 atoms whose images lie 10.5 Å apart. There, at one mean-value k-point, away from Γ, VASP relaxed 75 defect structures with PBEsol, and then, with r²SCAN, the best at each charge that the defect held. A relaxation stops, often at its first step in the second functional, once it is predicted to gain under 4 meV more in the first or 8 meV in the second, and that gain is counted. One that runs out of steps may have up to 50 meV left. The size correction (after Kumagai and Oba) uses a static permittivity of 18 to 30 by axis.", "At a charge of −2 or above, the vacancy's holes can bond the anions around it in many ways. So further starting structures brought those anions together, or moved one towards the empty site. The most promising new structures, if any, were also relaxed in r²SCAN, and count where it finds them clearly lower. A still lower one isn't ruled out.", "Only the nearest neighbours are listed, so longer bonds may be left out.", "In such a compound of Ti, HSE06's gap may be too wide as well as too narrow, and the levels' depths err with it.", "The remaining notes are on the crystal's structure and ground state.", "In a wide-gap oxide of Ti, V, Nb, Ta, Mo or W, the gap in r²SCAN is typically 0 to 15% below the measured edge of absorption, by our tests."], "caution": "Some of these results are doubtful; see the notes after them.", "values": {"host_band_gap_eV": 4.67, "stable_charges": [1, 0, -4], "further_charges_may_be_stable": true, "transition_levels": [{"charges": "+1/0", "above_valence_band_eV": 0.62, "below_conduction_band_eV": 4.04}, {"charges": "0/-4", "above_valence_band_eV": 2.07, "below_conduction_band_eV": 2.6}]}, "structure": {"cell": {"a": 5.044, "b": 5.26, "c": 10.203, "alpha": 90.66, "beta": 90.83, "gamma": 99.17}, "sites": [["Hf", "2i", 0.2154, 0.2859, 0.4804], ["Hf", "2i", 0.2183, 0.2916, 0.9786], ["Hf", "2i", 0.2201, 0.794, 0.7704], ["Ti", "2i", 0.2484, 0.7938, 0.2731], ["O", "2i", 0.0391, 0.0346, 0.6243], ["O", "2i", 0.0505, 0.0217, 0.1219], ["O", "2i", 0.0613, 0.533, 0.6248], ["O", "2i", 0.0633, 0.5293, 0.1342], ["O", "2i", 0.4273, 0.6471, 0.407], ["O", "2i", 0.426, 0.6567, 0.9168], ["O", "2i", 0.4337, 0.137, 0.3383], ["O", "2i", 0.4449, 0.16, 0.8323]], "relaxed_in": "r²SCAN", "starting_structure": "an ordered model of a disordered alloy, made by putting other elements into a structure from the Materials Project or the Crystallography Open Database and relaxing it with the learned potential PET-OMat"}, "ground_state": {"method": "r²SCAN", "program": "our DFT code", "energy_above_hull_meV_per_atom": 27, "magnetic_order": "none"}, "notes_on_the_results": {"notes": ["VASP then relaxed the perfect cell and eight of the defect's structures in HSE06, on the same lattice. The perfect cell's atoms moved by up to 0.02 Å, which gained 0.06 eV, and the defect's structures were given the same moves beforehand. The valence-band top is the perfect cell's highest level, moved by r²SCAN's step from its k-point to the true top. The gap of 4.67 eV is HSE06's by our DFT code on r²SCAN's structure, plus the 0.08 eV by which relaxing widened it at the cell's k-point. These values leave out spin–orbit coupling, which hardly changes the ground state's gap.", "With r²SCAN, VASP also relaxed the states that are stable or nearly so in a larger supercell, of 192 atoms whose images lie 13.4 Å apart, and corrected them likewise. That changed their energies by +0.03 eV at +1, +0.05 eV at 0, +0.03 eV at −1, −0.02 eV at −2, +0.07 eV at −3 and +0.13 eV at −4. HSE06 wasn't run in that cell, and its energies at those charges are given the same changes.", "As the Fermi level rises through the gap, the defect's charge goes from +1 to 0, then −4. (+1/0) lies 0.62 eV above the valence-band top and 4.04 eV below the conduction-band bottom. (0/−4) lies 2.07 eV above the valence-band top and 2.60 eV below the conduction-band bottom. It takes more than one electron at once (negative U), and there the charge −1 lies 0.07 eV higher, −2 lies 0.13 eV higher and −3 lies 0.17 eV higher.", "Counting from the valence-band top, the study from r²SCAN's energies, in HSE06's gap of 4.59 eV on r²SCAN's structure, has (+1/0) at 0.57 eV; (0/−3) at 1.83 eV; (−3/−4) at 1.98 eV. That study's energy at a charge of −3 isn't plain r²SCAN's, whose self-interaction tends to spread a carrier. The trapped hole's energy is taken from its orbital, as calculated in the same structure without that carrier.", "At a charge of −4, its 5 nearest O (at first 1.86 to 2.10 Å away) move about 0.25 Å outwards. At a charge of 0, one O atom nearby moves 1.6 Å, into the empty site, and then has 2 O at 1.42 Å. At a charge of +1, with one unpaired electron and 80% of the atoms' spin on two O, one O atom nearby moves 1.8 Å, into the empty site, and then has 2 O at 1.30 to 1.38 Å.", "At a charge of −2 it can rearrange, but the best such structure that was found misses being stable by 0.13 eV where it comes nearest: its 5 nearest O (at first 1.86 to 2.10 Å away) move by up to 0.3 Å outwards and 0.1 Å inwards, and two O have formed a bond of 1.47 Å.", "At a charge of +2 the run of a structure that isn't among the stable ones in r²SCAN didn't finish soundly, and is left out.", "The defect's own relaxation in HSE06 gained 0.09 eV at +1, 0.07 eV at 0, 0.07 eV at −1, 0.03 eV at −2, 0.04 eV at −3 and 0.03 eV at −4. With self-interaction taken out, the study in r²SCAN traps a hole 1.98 eV from the valence-band top, at a charge of −3. Methods can differ by half an eV or more on such a carrier, even on one structure.", "The following capture's numbers are only for information, and aren't settled, since one of its two states isn't counted as stable. At a charge of 0 the defect can capture an electron from the conduction-band bottom, which frees 2.53 eV. Its luminescence isn't settled, since with the atoms held the charge of −1 didn't stay on the defect, so these numbers are only for information. The atoms then move, by 5.0 amu^½ Å in mass-weighted distance, and give 2.31 eV to phonons, so the emission peaks at 0.22 eV. Of that relaxation, 0.05 eV is the correction for the cell's size, mostly for the ions' polarisation beyond it. The motion and its forces are only those within the cell. By the forces that set off that motion, the phonons' mean energy is 44 meV, and so the Huang–Rhys factor is 53. That makes the band 0.75 eV wide at half its height in the cold, and 0.90 eV at 300 K. The two states' parabolas cross 0.01 eV up, which is the classical barrier to capture without light. Any error in HSE06's gap passes into these energies. This capture is at the level (0/−1), 2.14 eV above the valence-band top and 2.53 eV below the conduction-band bottom. That isn't among the levels above, since the state at a charge of −1 misses being stable by 0.07 eV where it comes nearest. In that state, with one unpaired electron and 93% of the atoms' spin on two O, one O atom nearby moves 1.3 Å, and then has 1 O at 1.32 Å.", "The study in r²SCAN has these doubts, which the hybrid hasn't tested. With the Fermi level at the valence-band top, Hf on Ti's site and a distant vacancy of Hf together cost 2.9 eV less, so there this vacancy may turn into such a pair."]}, "run_times": {"this_property": ["Our DFT code, r²SCAN single point (24 atoms, 40 k-points): 21 s on 4 vCPUs (Intel Xeon 6975P-C).", "Our DFT code, HSE06 single point with band energies (24 atoms, 18 k-points, bands at 7 k-points): 2.8 min on 16 vCPUs (AMD EPYC).", "Our DFT code, r²SCAN single point with band energies (24 atoms, 72 k-points, bands at 4 k-points): 32 s on 4 vCPUs (Intel Xeon 6975P-C).", "Our DFT code, r²SCAN DFPT Γ-point phonons, permittivity and Born charges with their ground state (24 atoms, 40 k-points, further k-points of its own for the field's response): 3.3 min on 16 vCPUs (Intel Xeon).", "pydefect, finite-size charge corrections, 88 runs: 2 to 4 s each on 4 vCPUs, summing to 3.8 min.", "Its runs, timed or not, include those on the perfect crystal, and the semilocal search for the defect's structures."]}}